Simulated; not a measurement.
{"formula": "LaMg2Ru", "space_group": "Cmcm", "property": "Mössbauer parameters", "of": {"nucleus": "99Ru"}, "method": {"name": "r²SCAN", "program": "dft", "known_error": "In our tests its isomer shifts missed 11 measured ones by 0.06 mm/s on average, of a range of 1.9."}, "notes": ["The parameters are for atoms at rest. Velocities are for the γ ray of 89.4 keV. The coupling is eQVzz, for the excited level's tabulated quadrupole moment Q of +231 mb (Stone, IAEA, INDC(NDS)-0833, 2021).", "The isomer shift is against Ru metal, from the density at the nucleus by a straight line that is fitted to the measured shifts of 11 sites. Four of those are complex ions, which we calculated in salts of our own choice. We haven't compared this nucleus's calculated couplings with measured ones."], "caution": "The crystal's structure or ground state is in some doubt; see the notes after the results.", "values": {"sites": {"Ru": {"isomer_shift_mm_per_s": -0.23, "quadrupole_coupling_mm_per_s": 0.88, "Vzz_1e21_V_per_m2": 11.3, "asymmetry": 0.08, "Vzz_axis": "along b (towards a neighbouring La)"}}}, "structure": {"cell": {"a": 4.599, "b": 10.319, "c": 7.851}, "sites": [["La", "4c", 0, 0.0455, 0.25], ["Mg", "8f", 0, 0.3374, 0.0528], ["Ru", "4c", 0, 0.813, 0.25]], "relaxed_in": "r²SCAN", "starting_structure": "a calculated one from the Open Quantum Materials Database"}, "ground_state": {"method": "r²SCAN", "program": "dft", "energy_above_hull_meV_per_atom": 29, "magnetic_order": "none"}, "notes_on_the_results": {"notes": ["By Löwdin's projections, Ru's d orbitals hold 7.92 electrons, and dxy + dx²−y² − (dxz + dyz)/2 − dz² is +0.24, with z along the axis of Vzz. These counts move charge from anions to cations, so they compare only between sites with like neighbours, and to about 0.03 electron. A positive imbalance makes Vzz more positive, but uneven p orbitals, which aren't counted, often outweigh it.", "The remaining notes are on the crystal's structure and ground state.", "The crystal lies 29 meV per atom above another structure of this formula, one built by analogy with a form of Ca₂LaRu, in space group Pnma."]}, "run_times": {"this_property": ["r²SCAN single point with electric field gradients, 2 runs (8 atoms): 15 s (1,024 k-points) and 19 s (2,240 k-points) on 16 vCPUs (AMD EPYC).", "r²SCAN single point (8 atoms, 540 k-points): 31 s on 4 vCPUs (AMD EPYC).", "Together these used 11 vCPU-minutes."]}}